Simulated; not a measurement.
{"formula": "C7H14ClN10NdO6", "space_group": "P-1", "property": "electric field gradients and quadrupole couplings", "method": {"name": "r²SCAN+rVV10", "program": "our DFT code", "known_error": "In our tests on 74 crystals, 83 quadrupole couplings of various elements lay typically 10% from the measured ones, and within 25% four times in five, though small ones can be far off."}, "notes": ["The gradients are for atoms at rest. Vzz is the tensor's principal value of largest size. A coupling is the size of eQVzz/h, for the isotope's tabulated quadrupole moment Q (Stone, IAEA, INDC(NDS)-0833, 2021). A site's number counts its element's sites in the structure's order.", "Our tests had no ²H, and no ¹⁴N in a molecule. Where water or a CH₃, NH₃ or NH₄ group turns, a measured coupling is an average, and can be far smaller.", "Any hyperfine field from the 4f moments of Nd is left out.", "The remaining notes are on the crystal's structure and ground state.", "Nd is calculated as trivalent, with its 4f electrons held in the core, so their moment and levels are left out. Its PAW file is pslibrary's, regenerated with an added f projector that was set by agreement with VASP.", "The gap in r²SCAN+rVV10 is usually too narrow, but the 4f levels that are left out, above all Pr's and Tb's, can really lie inside a wide gap, and make the real one narrower still."], "caution": "Some of these results are doubtful; see the notes after them.", "values": {"sites": {"Nd": {"Vzz_1e21_V_per_m2": null}, "C1": {"Vzz_1e21_V_per_m2": 3.77, "asymmetry": 0.28}, "C2": {"Vzz_1e21_V_per_m2": 3.86, "asymmetry": 0.3}, "C3": {"Vzz_1e21_V_per_m2": 3.75, "asymmetry": 0.31}, "C4": {"Vzz_1e21_V_per_m2": 3.71, "asymmetry": 0.29}, "C5": {"Vzz_1e21_V_per_m2": 4.53, "asymmetry": 0.08}, "C6": {"Vzz_1e21_V_per_m2": -1.59, "asymmetry": 0.6}, "C7": {"Vzz_1e21_V_per_m2": -1.67, "asymmetry": 0.59}, "O1": {"Vzz_1e21_V_per_m2": -13.3, "asymmetry": 0.6, "isotope": "17O", "quadrupole_coupling_size_MHz": 8.22, "highest_NQR_line_MHz": 2.32}, "O2": {"Vzz_1e21_V_per_m2": -12.1, "asymmetry": 0.56, "isotope": "17O", "quadrupole_coupling_size_MHz": 7.46, "highest_NQR_line_MHz": 2.12}, "O3": {"Vzz_1e21_V_per_m2": -11.9, "asymmetry": 0.8, "isotope": "17O", "quadrupole_coupling_size_MHz": 7.35, "highest_NQR_line_MHz": 2.01}, "O4": {"Vzz_1e21_V_per_m2": -12.6, "asymmetry": 0.58, "isotope": "17O", "quadrupole_coupling_size_MHz": 7.78, "highest_NQR_line_MHz": 2.21}, "O5": {"Vzz_1e21_V_per_m2": 14.3, "asymmetry": 0.99, "isotope": "17O", "quadrupole_coupling_size_MHz": 8.86, "highest_NQR_line_MHz": 2.35}, "O6": {"Vzz_1e21_V_per_m2": -13.6, "asymmetry": 0.78, "isotope": "17O", "quadrupole_coupling_size_MHz": 8.41, "highest_NQR_line_MHz": 2.31}, "N1": {"Vzz_1e21_V_per_m2": -8.42, "asymmetry": 0.86, "isotope": "14N", "quadrupole_coupling_size_MHz": 4.16, "highest_NQR_line_MHz": 4.02}, "N2": {"Vzz_1e21_V_per_m2": -8.61, "asymmetry": 0.82, "isotope": "14N", "quadrupole_coupling_size_MHz": 4.26, "highest_NQR_line_MHz": 4.07}, "N3": {"Vzz_1e21_V_per_m2": -8.27, "asymmetry": 0.58, "isotope": "14N", "quadrupole_coupling_size_MHz": 4.09, "highest_NQR_line_MHz": 3.65}, "N4": {"Vzz_1e21_V_per_m2": -7.35, "asymmetry": 0.41, "isotope": "14N", "quadrupole_coupling_size_MHz": 3.63, "highest_NQR_line_MHz": 3.09}, "N5": {"Vzz_1e21_V_per_m2": -8.2, "asymmetry": 0.57, "isotope": "14N", "quadrupole_coupling_size_MHz": 4.05, "highest_NQR_line_MHz": 3.62}, "N6": {"Vzz_1e21_V_per_m2": -7.59, "asymmetry": 0.37, "isotope": "14N", "quadrupole_coupling_size_MHz": 3.75, "highest_NQR_line_MHz": 3.17}, "N7": {"Vzz_1e21_V_per_m2": 7.3, "asymmetry": 0.86, "isotope": "14N", "quadrupole_coupling_size_MHz": 3.61, "highest_NQR_line_MHz": 3.48}, "N8": {"Vzz_1e21_V_per_m2": 7.48, "asymmetry": 0.88, "isotope": "14N", "quadrupole_coupling_size_MHz": 3.7, "highest_NQR_line_MHz": 3.58}, "N9": {"Vzz_1e21_V_per_m2": -8.62, "asymmetry": 0.41, "isotope": "14N", "quadrupole_coupling_size_MHz": 4.26, "highest_NQR_line_MHz": 3.64}, "N10": {"Vzz_1e21_V_per_m2": -8.03, "asymmetry": 0.5, "isotope": "14N", "quadrupole_coupling_size_MHz": 3.97, "highest_NQR_line_MHz": 3.48}, "H1": {"Vzz_1e21_V_per_m2": 2.71, "asymmetry": 0.09, "isotope": "2H", "quadrupole_coupling_size_MHz": 0.187, "highest_NQR_line_MHz": 0.144}, "H2": {"Vzz_1e21_V_per_m2": 2.47, "asymmetry": 0.19, "isotope": "2H", "quadrupole_coupling_size_MHz": 0.171, "highest_NQR_line_MHz": 0.136}, "H3": {"Vzz_1e21_V_per_m2": 2.73, "asymmetry": 0.08, "isotope": "2H", "quadrupole_coupling_size_MHz": 0.188, "highest_NQR_line_MHz": 0.145}, "H4": {"Vzz_1e21_V_per_m2": 3.41, "asymmetry": 0.12, "isotope": "2H", "quadrupole_coupling_size_MHz": 0.236, "highest_NQR_line_MHz": 0.184}, "H5": {"Vzz_1e21_V_per_m2": 2.61, "asymmetry": 0.08, "isotope": "2H", "quadrupole_coupling_size_MHz": 0.18, "highest_NQR_line_MHz": 0.139}, "H6": {"Vzz_1e21_V_per_m2": 2.68, "asymmetry": 0.06, "isotope": "2H", "quadrupole_coupling_size_MHz": 0.185, "highest_NQR_line_MHz": 0.142}, "H7": {"Vzz_1e21_V_per_m2": 2.6, "asymmetry": 0.09, "isotope": "2H", "quadrupole_coupling_size_MHz": 0.18, "highest_NQR_line_MHz": 0.139}, "H8": {"Vzz_1e21_V_per_m2": 2.75, "asymmetry": 0.08, "isotope": "2H", "quadrupole_coupling_size_MHz": 0.19, "highest_NQR_line_MHz": 0.146}, "H9": {"Vzz_1e21_V_per_m2": 3.63, "asymmetry": 0.1, "isotope": "2H", "quadrupole_coupling_size_MHz": 0.251, "highest_NQR_line_MHz": 0.194}, "H10": {"Vzz_1e21_V_per_m2": 2.7, "asymmetry": 0.1, "isotope": "2H", "quadrupole_coupling_size_MHz": 0.187, "highest_NQR_line_MHz": 0.145}, "H11": {"Vzz_1e21_V_per_m2": 3.45, "asymmetry": 0.18, "isotope": "2H", "quadrupole_coupling_size_MHz": 0.238, "highest_NQR_line_MHz": 0.19}, "H12": {"Vzz_1e21_V_per_m2": 2.77, "asymmetry": 0.21, "isotope": "2H", "quadrupole_coupling_size_MHz": 0.191, "highest_NQR_line_MHz": 0.154}, "H13": {"Vzz_1e21_V_per_m2": 3.3, "asymmetry": 0.18, "isotope": "2H", "quadrupole_coupling_size_MHz": 0.228, "highest_NQR_line_MHz": 0.182}, "H14": {"Vzz_1e21_V_per_m2": 3.06, "asymmetry": 0.18, "isotope": "2H", "quadrupole_coupling_size_MHz": 0.212, "highest_NQR_line_MHz": 0.168}, "Cl": {"Vzz_1e21_V_per_m2": -3.46, "asymmetry": 0.94, "Vzz_axis": "at 82° to the line to its nearest atom, an H", "isotope": "35Cl", "quadrupole_coupling_size_MHz": 6.84, "highest_NQR_line_MHz": 3.89}}}, "structure": {"cell": {"a": 8.862, "b": 10.005, "c": 9.76, "alpha": 65.53, "beta": 71.71, "gamma": 85.7}, "sites": [["Nd", "2i", 0.1107, 0.0616, 0.1723], ["C", "2i", 0.0838, 0.7952, 0.5473], ["C", "2i", 0.1251, 0.7755, 0.0349], ["C", "2i", 0.1676, 0.6658, 0.6383], ["C", "2i", 0.2425, 0.6685, 0.0993], ["C", "2i", 0.2985, 0.0325, 0.588], ["C", "2i", 0.3255, 0.5613, 0.4443], ["C", "2i", 0.373, 0.5511, 0.9092], ["O", "2i", -0.0128, 0.8549, 0.626], ["O", "2i", 0.0762, 0.7643, 0.9325], ["O", "2i", 0.0851, 0.8703, 0.0907], ["O", "2i", 0.1222, 0.8346, 0.4005], ["O", "2i", 0.1629, 0.0695, 0.69], ["O", "2i", 0.2748, 0.1346, 0.8924], ["N", "2i", 0.1149, 0.4321, 0.6356], ["N", "2i", 0.19, 0.4206, 0.1313], ["N", "2i", 0.1807, 0.3612, 0.551], ["N", "2i", 0.2052, 0.559, 0.5712], ["N", "2i", 0.2401, 0.3437, 0.0503], ["N", "2i", 0.2726, 0.5523, 0.0453], ["N", "2i", 0.3107, 0.4358, 0.4312], ["N", "2i", 0.3542, 0.4189, 0.9115], ["N", "2i", 0.4419, 0.6683, 0.3542], ["N", "2i", 0.4697, 0.6647, 0.7911], ["H", "2i", 0.0942, 0.6103, 0.7609], ["H", "2i", 0.1506, 0.1773, 0.6327], ["H", "2i", 0.1925, 0.6179, 0.2276], ["H", "2i", 0.2238, 0.1088, 0.8299], ["H", "2i", 0.279, 0.7089, 0.6357], ["H", "2i", 0.2736, 0.0405, 0.4823], ["H", "2i", 0.3547, 0.7294, 0.0674], ["H", "2i", 0.3249, 0.9206, 0.6548], ["H", "2i", 0.3723, 0.0816, 0.8862], ["H", "2i", 0.4013, 0.1066, 0.5539], ["H", "2i", 0.4117, 0.7731, 0.3341], ["H", "2i", 0.4435, 0.3618, 0.2907], ["H", "2i", 0.4978, 0.7485, 0.8139], ["H", "2i", 0.4773, 0.3448, 0.7399], ["Cl", "2i", 0.4305, 0.043, 0.177]], "relaxed_in": "r²SCAN+rVV10", "starting_structure": "a measured one from the Crystallography Open Database"}, "ground_state": {"method": "r²SCAN+rVV10", "program": "our DFT code", "energy_above_hull_meV_per_atom": 209, "magnetic_order_without_4f_moments": "none"}, "notes_on_the_results": {"notes": ["In 10²¹ V/m², Vzz comes out as +9.77 (asymmetry 0.55) at Nd. That isn't given as a value, since the 4f electrons are frozen as a round shell, which leaves out their own gradient.", "By Löwdin's projections, Cl's p orbital along the axis of Vzz holds 1.92 electrons, and the two across it 1.84 each on average. These counts move charge from anions to cations, so they compare only between sites with like neighbours, and to about 0.03 electron. In our tests an imbalance of under 0.2 electron followed the gradient poorly.", "Where the asymmetry is near 1, Vzz's sign and axis say little."]}, "run_times": {"this_property": ["Our DFT code, r²SCAN+rVV10 single point with electric field gradients (78 atoms, 60 k-points): 57 s on 16 vCPUs (AMD EPYC).", "Our DFT code, r²SCAN+rVV10 single point (78 atoms, 60 k-points): 78 s on 16 vCPUs (AMD EPYC).", "Together these used 36 vCPU-minutes."]}}